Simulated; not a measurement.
{"material": "amorphous Al₀.₈Ga₀.₂O₁.₅ on Si", "family": "amorphous insulators on silicon, germanium and other cubic channels", "design": {"channel": "Si", "host": "Al", "guest": "Ga", "share": 0.2, "nitrogen": 0}, "what": "one cell of amorphous Al₀.₈Ga₀.₂O₁.₅", "formula": "Al40Ga10O75", "method": "Quenched from the melt with the learned potential PET-MAD, which also gave the vibrations, and relaxed with its cell in r²SCAN (our DFT code). The gap with vibrations is from one snapshot, so its difference from the gap at rest is noisy. A gap is at Γ. It passes over one filled level for every 20 anions, and up to as many empty ones that are spread over fewer than ten atoms. Our DFT code is version 0.2.0, and VASP is version 6.6.1, in our patched build r10. PET-MAD gives forces in two ways, as the gradient of its energy and by a quicker direct prediction, which needn't agree with it. This cell was quenched with the gradient, and the glasses in the method's own check against measurements with the direct forces. The optical permittivity is from r²SCAN in VASP.", "check_against_measurements": {"summary": "This method failed its check, against internal photoemission from one group on 12 channels and photoemission from seven groups on silicon. Between channels, a change in the insulator's conduction edge over the channel's valence edge was 0.68 eV off (root mean square), where 0.5 was allowed and predicting no change gives 0.70. A change of insulator was 0.69 eV off for electrons, against 0.64, and 0.87 for holes, against 0.92. Without silica, both were about twice as far off as predicting no change. Against internal photoemission, the conduction edges of insulators other than silica lay 0.5 eV too low on silicon, on average, and 0.5 eV too high on germanium. Barriers for holes were 0.7 eV too high on average, and Al₂O₃'s and HfO₂'s on silicon 0.9 to 2.3 eV too high. Nine of the alloy channels weren't compared, SiGe among them. The channel's gap, which the barrier for electrons subtracts, is unchecked, as are the density, the permittivity and the bonds.", "properties": {}}, "caveats": ["By our own rule, a cell is partly crystallised if its cations' strongest Bragg peak is over half a perfect crystal's. Glassy ones have 0.15 to 0.4 of it, and some lie between.", "The hybrid's gaps of these glasses can miss those of real films by about 2 eV either way. Silica's is 9.9 eV against a measured 8.9 (Afanas'ev and Stesmans, 2000)."], "quench_ps": 14.1, "partly_crystallised": false, "density_g_cm3": 3.535, "optical_permittivity_zz": 2.88, "gap_ev": {"r2scan": 4.053, "hse06": 5.166, "dielectric_dependent_pbe0": 6.899, "dielectric_dependent_pbe0_with_vibrations": 6.853}, "cations": {"Al": {"anions_around": 4.5, "median_bond_angstrom": 1.808}, "Ga": {"anions_around": 4.5, "median_bond_angstrom": 1.876}}, "largest_force_left_ev_angstrom": 0.032, "structure_from_learned_potential": {"lattice_angstrom": [[11.166, 0.0, 0.0], [0.0, 11.166, 0.0], [0.0, 0.0, 11.166]], "sites_fractional": [["Al", 0.6469, 0.3675, 0.869], ["O", 0.7779, 0.1297, 0.5491], ["O", 0.746, 0.8157, 0.8698], ["O", 0.4703, 0.4562, 0.5102], ["Al", 0.7824, 0.7539, 0.0135], ["O", 0.9424, 0.9713, 0.6915], ["O", 0.1965, 0.8526, 0.7481], ["Al", 0.5354, 0.4788, 0.1332], ["O", 0.9401, 0.2275, 0.3842], ["Ga", 0.557, 0.3705, 0.6208], ["Al", 0.7457, 0.7084, 0.584], ["O", 0.0399, 0.7545, 0.5768], ["O", 0.2675, 0.3623, 0.6378], ["Al", 0.933, 0.3429, 0.836], ["O", 0.2632, 0.5907, 0.4425], ["Al", 0.1594, 0.5077, 0.3574], ["O", 0.5554, 0.9857, 0.9054], ["O", 0.5813, 0.5561, 0.2714], ["O", 0.6418, 0.7115, 0.0842], ["O", 0.9032, 0.2047, 0.7614], ["O", 0.1216, 0.5286, 0.6198], ["Al", 0.478, 0.1178, 0.4972], ["O", 0.9592, 0.9102, 0.3582], ["Ga", 0.492, 0.0008, 0.0614], ["O", 0.8636, 0.6128, 0.6351], ["Al", 0.6544, 0.1105, 0.8574], ["O", 0.7495, 0.2599, 0.2838], ["O", 0.5512, 0.1586, 0.3669], ["Al", 0.6091, 0.2148, 0.2344], ["O", 0.346, 0.3692, 0.029], ["Al", 0.8353, 0.9408, 0.8132], ["Al", 0.7049, 0.9849, 0.5686], ["O", 0.3953, 0.6333, 0.6599], ["Al", 0.4624, 0.7694, 0.5964], ["Al", 0.4528, 0.2572, 0.0319], ["O", 0.3135, 0.816, 0.5206], ["Al", 0.28, 0.8396, 0.134], ["Al", 0.0177, 0.6311, 0.6773], ["O", 0.2649, 0.9664, 0.9216], ["O", 0.8718, 0.6307, 0.0273], ["Al", 0.325, 0.9466, 0.7716], ["Al", 0.2612, 0.5988, 0.1388], ["Al", 0.5749, 0.9912, 0.316], ["O", 0.6806, 0.2419, 0.7595], ["O", 0.1008, 0.1923, 0.6056], ["Al", 0.556, 0.5606, 0.4318], ["O", 0.2947, 0.5418, 0.8493], ["Al", 0.2254, 0.3532, 0.1373], ["O", 0.4852, 0.2187, 0.6192], ["Al", 0.8251, 0.4819, 0.5395], ["O", 0.2439, 0.2395, 0.2501], ["O", 0.9716, 0.0755, 0.1425], ["O", 0.2978, 0.727, 0.2454], ["O", 0.1282, 0.3752, 0.4414], ["Ga", 0.9132, 0.5865, 0.2584], ["O", 0.2168, 0.7239, 0.0346], ["Al", 0.3374, 0.7201, 0.3949], ["O", 0.4259, 0.8484, 0.0684], ["Al", 0.8033, 0.1552, 0.3943], ["O", 0.8045, 0.7043, 0.2876], ["O", 0.7112, 0.3669, 0.5654], ["O", 0.5345, 0.445, 0.7745], ["Al", 0.0941, 0.3666, 0.6149], ["O", 0.7947, 0.0566, 0.9258], ["Al", 0.0558, 0.9964, 0.2657], ["O", 0.8245, 0.876, 0.1165], ["Al", 0.6525, 0.6972, 0.2421], ["Al", 0.8876, 0.9924, 0.0353], ["O", 0.89, 0.4755, 0.3951], ["O", 0.9243, 0.3746, 0.6208], ["O", 0.7976, 0.4319, 0.848], ["O", 0.5796, 0.2331, 0.944], ["O", 0.4243, 0.5888, 0.0887], ["O", 0.2931, 0.0654, 0.6702], ["O", 0.1621, 0.4977, 0.0298], ["O", 0.3742, 0.1215, 0.0512], ["O", 0.6172, 0.7591, 0.6566], ["O", 0.2595, 0.4733, 0.2369], ["O", 0.158, 0.2392, 0.0286], ["O", 0.4501, 0.8762, 0.7199], ["O", 0.6971, 0.5895, 0.4928], ["Ga", 0.0049, 0.2328, 0.0854], ["Al", 0.1655, 0.6197, 0.9217], ["O", 0.9074, 0.3164, 0.9924], ["Ga", 0.3353, 0.2252, 0.6912], ["Al", 0.1778, 0.8266, 0.5952], ["Al", 0.5937, 0.8484, 0.799], ["O", 0.3287, 0.1144, 0.4525], ["O", 0.1112, 0.956, 0.5395], ["O", 0.6277, 0.8423, 0.2892], ["Ga", 0.8057, 0.8745, 0.2871], ["Ga", 0.2997, 0.0886, 0.2829], ["O", 0.5597, 0.9801, 0.5024], ["O", 0.1272, 0.0955, 0.3664], ["O", 0.9674, 0.9064, 0.9245], ["O", 0.7452, 0.0178, 0.3488], ["O", 0.5197, 0.3226, 0.1668], ["O", 0.605, 0.0724, 0.1603], ["O", 0.4171, 0.9774, 0.2653], ["O", 0.3115, 0.2378, 0.8508], ["O", 0.1039, 0.085, 0.8478], ["Al", 0.4955, 0.7146, 0.0249], ["Al", 0.1936, 0.086, 0.5275], ["O", 0.0704, 0.606, 0.2738], ["O", 0.4868, 0.7027, 0.4443], ["Ga", 0.2985, 0.5169, 0.5859], ["O", 0.694, 0.9851, 0.7293], ["Al", 0.881, 0.3545, 0.2918], ["O", 0.0866, 0.3691, 0.8028], ["Al", 0.0197, 0.1139, 0.7184], ["Al", 0.112, 0.9239, 0.8649], ["Al", 0.9627, 0.8905, 0.5329], ["Al", 0.4426, 0.5788, 0.7998], ["O", 0.0347, 0.3304, 0.216], ["O", 0.0571, 0.6634, 0.8235], ["O", 0.8025, 0.8544, 0.5377], ["O", 0.8344, 0.4603, 0.1809], ["O", 0.1866, 0.9548, 0.1879], ["Al", 0.0991, 0.2533, 0.3453], ["O", 0.6374, 0.4612, 0.0099], ["Ga", 0.8131, 0.4785, 0.0169], ["O", 0.5131, 0.7033, 0.8712], ["Al", 0.7994, 0.2578, 0.649], ["Al", 0.2396, 0.1273, 0.9454], ["Ga", 0.2296, 0.3886, 0.8949]]}, "structure_after_r2scan": {"lattice_angstrom": [[11.064, -0.063, -0.08], [-0.063, 11.178, -0.244], [-0.08, -0.244, 11.311]], "sites_fractional": [["Al", 0.6443, 0.3644, 0.8628], ["O", 0.7792, 0.1243, 0.5495], ["O", 0.75, 0.8153, 0.8701], ["O", 0.4694, 0.4527, 0.4989], ["Al", 0.783, 0.7498, 0.01], ["O", 0.9468, 0.9709, 0.6937], ["O", 0.1973, 0.8614, 0.7407], ["Al", 0.5162, 0.4732, 0.124], ["O", 0.9357, 0.2277, 0.3896], ["Ga", 0.5536, 0.3742, 0.6111], ["Al", 0.7469, 0.7057, 0.5819], ["O", 0.0377, 0.7534, 0.5734], ["O", 0.268, 0.3646, 0.639], ["Al", 0.935, 0.3441, 0.8442], ["O", 0.2614, 0.5877, 0.4411], ["Al", 0.1555, 0.5044, 0.3533], ["O", 0.559, 0.9866, 0.8974], ["O", 0.573, 0.5537, 0.2644], ["O", 0.6423, 0.7103, 0.0787], ["O", 0.9039, 0.2088, 0.7613], ["O", 0.1224, 0.531, 0.6237], ["Al", 0.4762, 0.1117, 0.5002], ["O", 0.9541, 0.911, 0.3567], ["Ga", 0.4911, 0.0027, 0.0447], ["O", 0.8636, 0.6132, 0.6375], ["Al", 0.6625, 0.1088, 0.852], ["O", 0.7413, 0.2563, 0.2963], ["O", 0.5375, 0.1477, 0.3651], ["Al", 0.6022, 0.2081, 0.2418], ["O", 0.3681, 0.3787, 0.0434], ["Al", 0.8414, 0.9388, 0.8141], ["Al", 0.7046, 0.9814, 0.5719], ["O", 0.3975, 0.6295, 0.6572], ["Al", 0.4636, 0.7646, 0.597], ["Al", 0.4665, 0.2571, 0.0299], ["O", 0.3152, 0.8127, 0.5226], ["Al", 0.2965, 0.849, 0.1562], ["Al", 0.0199, 0.6368, 0.678], ["O", 0.2718, 0.9774, 0.9127], ["O", 0.8686, 0.6255, 0.0259], ["Al", 0.3298, 0.9523, 0.7663], ["Al", 0.2565, 0.6036, 0.1361], ["Al", 0.5666, 0.9846, 0.3075], ["O", 0.6806, 0.2364, 0.7556], ["O", 0.1, 0.193, 0.6109], ["Al", 0.5558, 0.5564, 0.4237], ["O", 0.3001, 0.5486, 0.8507], ["Al", 0.255, 0.3385, 0.1489], ["O", 0.4821, 0.2228, 0.6157], ["Al", 0.8253, 0.4784, 0.5412], ["O", 0.2486, 0.2345, 0.2597], ["O", 0.9748, 0.0793, 0.1431], ["O", 0.2981, 0.7262, 0.2511], ["O", 0.1312, 0.3778, 0.4431], ["Ga", 0.9069, 0.582, 0.2675], ["O", 0.2204, 0.7349, 0.0431], ["Al", 0.3379, 0.7153, 0.3974], ["O", 0.4288, 0.8523, 0.0639], ["Al", 0.8008, 0.1511, 0.3978], ["O", 0.7988, 0.7027, 0.2839], ["O", 0.7108, 0.3635, 0.5671], ["O", 0.5344, 0.4437, 0.7676], ["Al", 0.093, 0.3691, 0.6208], ["O", 0.8, 0.0574, 0.9267], ["Al", 0.0495, 0.9973, 0.2667], ["O", 0.8279, 0.8755, 0.1134], ["Al", 0.6463, 0.6917, 0.2336], ["Al", 0.8902, 0.9921, 0.0354], ["O", 0.8886, 0.4742, 0.3982], ["O", 0.9245, 0.3738, 0.6189], ["O", 0.7965, 0.427, 0.854], ["O", 0.5865, 0.2295, 0.9389], ["O", 0.4206, 0.5982, 0.088], ["O", 0.2956, 0.0719, 0.6733], ["O", 0.164, 0.5124, 0.0195], ["O", 0.3784, 0.1284, 0.0459], ["O", 0.6199, 0.7554, 0.6568], ["O", 0.255, 0.4748, 0.2305], ["O", 0.1685, 0.2484, 0.036], ["O", 0.4524, 0.8743, 0.7187], ["O", 0.6974, 0.5829, 0.4911], ["Ga", 0.0117, 0.2373, 0.0885], ["Al", 0.1714, 0.6359, 0.9219], ["O", 0.915, 0.3173, 0.9954], ["Ga", 0.3371, 0.2328, 0.6965], ["Al", 0.1774, 0.8272, 0.5909], ["Al", 0.5967, 0.8454, 0.7982], ["O", 0.3254, 0.1025, 0.4559], ["O", 0.1111, 0.9535, 0.5341], ["O", 0.6196, 0.837, 0.283], ["Ga", 0.8002, 0.8726, 0.2812], ["Ga", 0.292, 0.0803, 0.2911], ["O", 0.5594, 0.9778, 0.5054], ["O", 0.1209, 0.0987, 0.371], ["O", 0.9735, 0.9105, 0.9235], ["O", 0.7386, 0.0166, 0.3414], ["O", 0.5284, 0.3177, 0.1694], ["O", 0.5945, 0.0664, 0.1611], ["O", 0.403, 0.9612, 0.2643], ["O", 0.3136, 0.2536, 0.8558], ["O", 0.1043, 0.0932, 0.8516], ["Al", 0.4944, 0.7159, 0.0205], ["Al", 0.1896, 0.0869, 0.5297], ["O", 0.0655, 0.6047, 0.2795], ["O", 0.4885, 0.6982, 0.4461], ["Ga", 0.2951, 0.515, 0.5804], ["O", 0.7002, 0.9818, 0.7301], ["Al", 0.874, 0.3502, 0.2951], ["O", 0.0863, 0.3742, 0.8041], ["Al", 0.0203, 0.1168, 0.722], ["Al", 0.1163, 0.9302, 0.861], ["Al", 0.9614, 0.8881, 0.5283], ["Al", 0.4453, 0.579, 0.7945], ["O", 0.027, 0.3271, 0.2263], ["O", 0.0649, 0.6792, 0.8215], ["O", 0.801, 0.8516, 0.5353], ["O", 0.827, 0.4543, 0.1844], ["O", 0.1835, 0.9564, 0.1951], ["Al", 0.0934, 0.2536, 0.3505], ["O", 0.6259, 0.4572, 0.006], ["Ga", 0.8051, 0.4751, 0.0231], ["O", 0.5161, 0.7053, 0.8684], ["Al", 0.7998, 0.2578, 0.6495], ["Al", 0.2436, 0.1367, 0.9413], ["Ga", 0.2273, 0.4025, 0.9001]]}, "run_times": ["r²SCAN and HSE06 on the channel's crystal in our DFT code (8 atoms): 26 s on 16 vCPUs (Intel Xeon).", "melt and quench of the insulator on the channel with PET-MAD, 10 runs (239 atoms): 828 to 1,160 s each on 16 vCPUs (AMD EPYC, Intel Xeon).", "r²SCAN relaxation of the stack in our DFT code, 10 runs (239 atoms): 98 to 275 s each on 16 vCPUs (AMD EPYC, Intel Xeon).", "melt, quench and vibrations of the glass with PET-MAD, on its energy's gradient, 6 runs (125 atoms): 4,374 to 4,922 s each on 4 vCPUs (AMD EPYC).", "r²SCAN relaxation of the glass in our DFT code, 6 runs (125 atoms): 120 to 239 s each on 16 vCPUs (AMD EPYC, Intel Xeon).", "levels of the glass in our DFT code, once with HSE06 and twice with dielectric-dependent PBE0, 6 runs (125 atoms): 197 to 391 s each on 16 vCPUs (AMD EPYC, Intel Xeon)."]}